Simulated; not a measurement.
{"material": "amorphous Al₀.₉Mg₀.₁O₁.₄₅ on monolayer MoSe₂", "family": "amorphous insulators on monolayer channels", "design": {"channel": "MoSe2", "host": "Al", "guest": "Mg", "share": 0.1, "nitrogen": 0}, "what": "one cell of amorphous Al₀.₉Mg₀.₁O₁.₄₅", "formula": "Al46Mg5O74", "method": "Quenched from the melt with the learned potential PET-MAD, which also gave the vibrations, and relaxed with its cell in r²SCAN (our DFT code). The gap with vibrations is from one snapshot, so its difference from the gap at rest is noisy. A gap is at Γ. It passes over one filled level for every 20 anions, and up to as many empty ones that are spread over fewer than ten atoms. Our DFT code is version 0.2.0, and VASP is version 6.6.1, in our patched build r10. PET-MAD gives forces in two ways, as the gradient of its energy and by a quicker direct prediction, which needn't agree with it. This cell was quenched with the gradient, and the glasses in the method's own check against measurements with the direct forces. The optical permittivity is from r²SCAN in VASP.", "check_against_measurements": {"summary": "This method failed its check, against 20 barriers for holes by photoemission on MoS₂ and WS₂ of one or more layers. A change of insulator was 1.31 eV off (root mean square), where 0.5 was allowed and predicting no change gives 1.28. The values were 1.0 eV off, and the worst, one each of TiO₂ and ZnO, 2.5 eV. Three changes of channel on silica were 0.95 eV off, against 0.57. Six conduction edges by internal photoemission were from 0.4 eV too low to 1.4 eV too high. These figures are from before hydrogen was tethered to the anions in the melt. The channel's gap, which the barrier for electrons subtracts, is unchecked, as are the density, the permittivity and the bonds.", "properties": {}}, "caveats": ["By our own rule, a cell is partly crystallised if its cations' strongest Bragg peak is over half a perfect crystal's. Glassy ones have 0.15 to 0.4 of it, and some lie between.", "The hybrid's gaps of these glasses can miss those of real films by about 2 eV either way. Silica's is 9.9 eV against a measured 8.9 (Afanas'ev and Stesmans, 2000)."], "quench_ps": 13.8, "partly_crystallised": false, "density_g_cm3": 2.977, "optical_permittivity_zz": 2.71, "gap_ev": {"r2scan": 4.271, "hse06": 5.355, "dielectric_dependent_pbe0": 7.286, "dielectric_dependent_pbe0_with_vibrations": 6.952}, "cations": {"Al": {"anions_around": 4.37, "median_bond_angstrom": 1.801}, "Mg": {"anions_around": 5.0, "median_bond_angstrom": 2.043}}, "largest_force_left_ev_angstrom": 0.039, "structure_from_learned_potential": {"lattice_angstrom": [[11.259, 0.0, 0.0], [0.0, 11.259, 0.0], [0.0, 0.0, 11.259]], "sites_fractional": [["Al", 0.5252, 0.7785, 0.1592], ["O", 0.3423, 0.4614, 0.733], ["O", 0.1706, 0.2784, 0.7174], ["O", 0.4324, 0.8404, 0.5825], ["Al", 0.4101, 0.6867, 0.9722], ["O", 0.0261, 0.8056, 0.4811], ["O", 0.8195, 0.5733, 0.6311], ["Al", 0.4362, 0.5908, 0.7442], ["Mg", 0.967, 0.5533, 0.7288], ["Mg", 0.7842, 0.5278, 0.2476], ["Al", 0.835, 0.7961, 0.8532], ["O", 0.947, 0.7381, 0.7606], ["O", 0.8338, 0.348, 0.9993], ["Al", 0.1373, 0.269, 0.5384], ["O", 0.5559, 0.7414, 0.0113], ["Al", 0.488, 0.0124, 0.3392], ["O", 0.4107, 0.7395, 0.8193], ["O", 0.5933, 0.1181, 0.2841], ["O", 0.8789, 0.6638, 0.2024], ["O", 0.0449, 0.8168, 0.0912], ["O", 0.9402, 0.5224, 0.3995], ["Al", 0.257, 0.9233, 0.2613], ["O", 0.3364, 0.0605, 0.278], ["Al", 0.7954, 0.0366, 0.9909], ["O", 0.7196, 0.9311, 0.0842], ["Al", 0.7905, 0.7936, 0.1511], ["O", 0.5211, 0.6817, 0.4345], ["O", 0.0352, 0.9596, 0.6642], ["Al", 0.1745, 0.5528, 0.9429], ["O", 0.3908, 0.2314, 0.6319], ["Al", 0.705, 0.6072, 0.7272], ["Al", 0.8748, 0.1533, 0.5108], ["O", 0.6592, 0.7499, 0.2377], ["Al", 0.8088, 0.2769, 0.1385], ["Al", 0.3329, 0.0897, 0.5941], ["O", 0.4489, 0.4501, 0.4885], ["Al", 0.3233, 0.3075, 0.7506], ["Al", 0.3023, 0.3832, 0.1396], ["O", 0.6789, 0.2899, 0.7604], ["O", 0.3945, 0.6859, 0.1526], ["Al", 0.6846, 0.1388, 0.7319], ["Al", 0.8277, 0.5905, 0.4801], ["Al", 0.0197, 0.6668, 0.1438], ["O", 0.3322, 0.6531, 0.6278], ["O", 0.1246, 0.2686, 0.3701], ["Al", 0.0474, 0.7705, 0.6418], ["O", 0.2366, 0.1216, 0.9707], ["Al", 0.6446, 0.7696, 0.3911], ["O", 0.609, 0.2662, 0.4824], ["Al", 0.6059, 0.4154, 0.1128], ["O", 0.2731, 0.2345, 0.1657], ["O", 0.6789, 0.1046, 0.8913], ["O", 0.9835, 0.2566, 0.5512], ["O", 0.9113, 0.0108, 0.4593], ["Mg", 0.9666, 0.3432, 0.3683], ["O", 0.7253, 0.5272, 0.8601], ["Al", 0.0397, 0.2938, 0.807], ["O", 0.1995, 0.1156, 0.5191], ["Al", 0.3748, 0.728, 0.4791], ["O", 0.6907, 0.3457, 0.2259], ["O", 0.2836, 0.6116, 0.416], ["O", 0.2729, 0.9251, 0.1039], ["Al", 0.8943, 0.8647, 0.4112], ["O", 0.1313, 0.6698, 0.2501], ["Al", 0.9237, 0.0342, 0.745], ["O", 0.3052, 0.9901, 0.7119], ["Al", 0.1612, 0.9534, 0.7593], ["Al", 0.6136, 0.0432, 0.142], ["O", 0.7903, 0.751, 0.4516], ["O", 0.4538, 0.4062, 0.1172], ["O", 0.2394, 0.6981, 0.9754], ["O", 0.602, 0.915, 0.4269], ["O", 0.7439, 0.1429, 0.105], ["O", 0.698, 0.5344, 0.4128], ["O", 0.4199, 0.2739, 0.8717], ["O", 0.1188, 0.9433, 0.9047], ["O", 0.0684, 0.2926, 0.9668], ["O", 0.5702, 0.5753, 0.6554], ["O", 0.277, 0.4453, 0.9953], ["O", 0.0821, 0.6182, 0.5984], ["O", 0.0457, 0.5422, 0.04], ["Mg", 0.0842, 0.6319, 0.4205], ["Al", 0.7698, 0.3754, 0.8538], ["O", 0.9336, 0.3594, 0.1922], ["Al", 0.1763, 0.8434, 0.0081], ["Al", 0.6731, 0.2373, 0.3492], ["Al", 0.4382, 0.4093, 0.9538], ["O", 0.8243, 0.2253, 0.38], ["O", 0.3553, 0.2869, 0.3921], ["O", 0.1315, 0.5292, 0.798], ["Al", 0.3395, 0.8116, 0.7037], ["Al", 0.305, 0.4457, 0.4139], ["O", 0.6783, 0.5487, 0.1002], ["O", 0.005, 0.1386, 0.8251], ["O", 0.2026, 0.4209, 0.5355], ["O", 0.3226, 0.8192, 0.3543], ["O", 0.2719, 0.4755, 0.2572], ["O", 0.1104, 0.9717, 0.2904], ["O", 0.5093, 0.9276, 0.2028], ["O", 0.4724, 0.5523, 0.9032], ["O", 0.9673, 0.0562, 0.0647], ["Al", 0.6808, 0.6439, 0.9672], ["Al", 0.5553, 0.1991, 0.9321], ["O", 0.6981, 0.7399, 0.804], ["O", 0.8529, 0.9531, 0.8605], ["Al", 0.2833, 0.6397, 0.2582], ["O", 0.6026, 0.3427, 0.9754], ["Al", 0.5367, 0.9557, 0.5634], ["O", 0.9203, 0.3916, 0.7894], ["Al", 0.3309, 0.0971, 0.0879], ["Al", 0.5676, 0.5446, 0.4979], ["Al", 0.2117, 0.5363, 0.6546], ["Al", 0.0839, 0.1155, 0.9649], ["O", 0.1843, 0.8046, 0.713], ["O", 0.4381, 0.0539, 0.4854], ["O", 0.8108, 0.7367, 0.9989], ["O", 0.585, 0.0373, 0.6778], ["O", 0.4909, 0.1109, 0.051], ["Al", 0.9808, 0.3944, 0.0445], ["O", 0.8795, 0.8871, 0.2542], ["Al", 0.002, 0.9482, 0.1775], ["O", 0.8194, 0.1074, 0.6553], ["Al", 0.2525, 0.197, 0.3187], ["Al", 0.4635, 0.2919, 0.5051], ["Mg", 0.0834, 0.9891, 0.4762]]}, "structure_after_r2scan": {"lattice_angstrom": [[11.357, -0.102, 0.12], [-0.102, 11.059, 0.084], [0.12, 0.084, 11.314]], "sites_fractional": [["Al", 0.5262, 0.7825, 0.1558], ["O", 0.3369, 0.4624, 0.7472], ["O", 0.168, 0.2779, 0.7189], ["O", 0.4184, 0.8486, 0.5699], ["Al", 0.411, 0.6964, 0.9691], ["O", 0.0239, 0.8028, 0.4833], ["O", 0.816, 0.5723, 0.6277], ["Al", 0.4345, 0.5947, 0.744], ["Mg", 0.959, 0.547, 0.7283], ["Mg", 0.7427, 0.5512, 0.2414], ["Al", 0.8351, 0.7935, 0.8541], ["O", 0.9437, 0.733, 0.7609], ["O", 0.8425, 0.3653, 0.0064], ["Al", 0.138, 0.2665, 0.5399], ["O", 0.5538, 0.7553, 0.0058], ["Al", 0.4906, 0.0201, 0.3401], ["O", 0.4106, 0.7457, 0.8135], ["O", 0.5932, 0.1288, 0.2794], ["O", 0.8733, 0.6587, 0.2011], ["O", 0.0517, 0.8152, 0.0972], ["O", 0.9455, 0.5189, 0.4082], ["Al", 0.2602, 0.9253, 0.2593], ["O", 0.3382, 0.0538, 0.3028], ["Al", 0.8016, 0.0357, 0.9939], ["O", 0.722, 0.9314, 0.0907], ["Al", 0.7915, 0.794, 0.1497], ["O", 0.5197, 0.6819, 0.4375], ["O", 0.0356, 0.9599, 0.6646], ["Al", 0.1715, 0.5567, 0.9441], ["O", 0.3876, 0.2327, 0.6353], ["Al", 0.7039, 0.6066, 0.7256], ["Al", 0.873, 0.1515, 0.5109], ["O", 0.6567, 0.7442, 0.2375], ["Al", 0.8133, 0.283, 0.14], ["Al", 0.3336, 0.0893, 0.5942], ["O", 0.4455, 0.4485, 0.4943], ["Al", 0.3196, 0.3023, 0.7558], ["Al", 0.3048, 0.379, 0.1422], ["O", 0.6643, 0.2735, 0.7738], ["O", 0.393, 0.6902, 0.1468], ["Al", 0.6879, 0.1221, 0.7377], ["Al", 0.8268, 0.5856, 0.4764], ["Al", 0.0187, 0.6628, 0.1529], ["O", 0.3314, 0.6514, 0.629], ["O", 0.1318, 0.2687, 0.3716], ["Al", 0.0452, 0.7668, 0.6426], ["O", 0.2403, 0.1361, 0.9511], ["Al", 0.6431, 0.7718, 0.3903], ["O", 0.6104, 0.2776, 0.4817], ["Al", 0.6036, 0.4089, 0.1045], ["O", 0.277, 0.2235, 0.1649], ["O", 0.686, 0.0919, 0.8956], ["O", 0.9857, 0.2504, 0.5493], ["O", 0.9113, 0.0091, 0.4587], ["Mg", 0.9712, 0.3419, 0.3672], ["O", 0.7213, 0.5261, 0.8581], ["Al", 0.0364, 0.2993, 0.8074], ["O", 0.2017, 0.1125, 0.5223], ["Al", 0.3718, 0.7245, 0.4765], ["O", 0.6938, 0.3556, 0.2238], ["O", 0.28, 0.6068, 0.4196], ["O", 0.274, 0.9407, 0.1002], ["Al", 0.896, 0.8618, 0.4102], ["O", 0.1299, 0.6597, 0.2548], ["Al", 0.9262, 0.0348, 0.746], ["O", 0.3059, 0.989, 0.7137], ["Al", 0.1596, 0.9528, 0.7576], ["Al", 0.6147, 0.0504, 0.1375], ["O", 0.7865, 0.7502, 0.4483], ["O", 0.4533, 0.39, 0.0997], ["O", 0.2417, 0.7036, 0.9716], ["O", 0.6002, 0.9188, 0.4246], ["O", 0.7514, 0.1461, 0.1041], ["O", 0.6943, 0.5347, 0.4133], ["O", 0.4268, 0.281, 0.8696], ["O", 0.1235, 0.9462, 0.9049], ["O", 0.0695, 0.2952, 0.9635], ["O", 0.5686, 0.5769, 0.6568], ["O", 0.2713, 0.4493, 0.0018], ["O", 0.0828, 0.6133, 0.6037], ["O", 0.048, 0.5454, 0.0454], ["Mg", 0.0873, 0.6243, 0.4271], ["Al", 0.761, 0.3708, 0.8669], ["O", 0.9484, 0.3398, 0.1931], ["Al", 0.1794, 0.8478, 0.0093], ["Al", 0.6751, 0.2456, 0.3497], ["Al", 0.4192, 0.4177, 0.9461], ["O", 0.8221, 0.2269, 0.3838], ["O", 0.3591, 0.2846, 0.3909], ["O", 0.1235, 0.5215, 0.8036], ["Al", 0.3352, 0.8135, 0.6994], ["Al", 0.3071, 0.4425, 0.416], ["O", 0.6548, 0.5551, 0.0936], ["O", 0.0037, 0.1401, 0.826], ["O", 0.205, 0.418, 0.5397], ["O", 0.3185, 0.8057, 0.341], ["O", 0.2872, 0.4757, 0.2579], ["O", 0.1137, 0.9719, 0.2899], ["O", 0.5113, 0.932, 0.2046], ["O", 0.4738, 0.5593, 0.9026], ["O", 0.9743, 0.0554, 0.0642], ["Al", 0.6714, 0.649, 0.9601], ["Al", 0.5675, 0.2054, 0.9156], ["O", 0.6977, 0.7405, 0.8038], ["O", 0.8597, 0.9505, 0.8643], ["Al", 0.2841, 0.6457, 0.2618], ["O", 0.6308, 0.3339, 0.9767], ["Al", 0.5359, 0.9571, 0.5616], ["O", 0.9084, 0.3819, 0.7861], ["Al", 0.3343, 0.1043, 0.0633], ["Al", 0.5656, 0.5424, 0.5015], ["Al", 0.2091, 0.5319, 0.6601], ["Al", 0.0869, 0.1193, 0.9601], ["O", 0.1812, 0.803, 0.7103], ["O", 0.4514, 0.071, 0.4913], ["O", 0.8052, 0.7355, 0.9989], ["O", 0.5895, 0.0204, 0.6825], ["O", 0.4945, 0.1142, 0.0402], ["Al", 0.9886, 0.3936, 0.0503], ["O", 0.8833, 0.8842, 0.2539], ["Al", 0.0067, 0.9496, 0.1788], ["O", 0.8206, 0.1029, 0.6573], ["Al", 0.2562, 0.1911, 0.3219], ["Al", 0.4637, 0.2862, 0.5045], ["Mg", 0.0814, 0.9904, 0.4765]]}, "run_times": ["r²SCAN and HSE06 on the channel in our DFT code, 2 runs (3 to 12 atoms): 10 to 58 s each on 16 vCPUs (AMD EPYC).", "melt and quench of the film with PET-MAD, 16 runs (159 atoms): 2,422 to 4,992 s each on 4 vCPUs (AMD EPYC).", "relaxation of the sheet on the film with PET-MAD and D3, 16 runs (195 atoms): 284 to 959 s each on 4 vCPUs (AMD EPYC, Intel Xeon).", "r²SCAN+rVV10 relaxation of the stack in our DFT code, 16 runs (195 atoms): 62 to 202 s each on 16 vCPUs (AMD EPYC, Intel Xeon).", "melt, quench and vibrations of the glass with PET-MAD, on its energy's gradient, 6 runs (125 atoms): 2,507 to 2,859 s each on 4 vCPUs (Intel Xeon).", "r²SCAN relaxation of the glass in our DFT code, 6 runs (125 atoms): 58 to 301 s each on 16 vCPUs (AMD EPYC, Intel Xeon).", "levels of the glass in our DFT code, once with HSE06 and twice with dielectric-dependent PBE0, 6 runs (125 atoms): 125 to 426 s each on 16 vCPUs (AMD EPYC, Intel Xeon)."]}